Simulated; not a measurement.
{"formula": "CoVSe4", "space_group": "Cm", "property": "one free layer's structure and bands, and the energy to peel it off the crystal", "method": {"name": "r²SCAN+rVV10", "program": "dft", "known_error": "In our tests its exfoliation energies lay within the wide scatter of measurements for three crystals and 35% under the one measurement for a fourth, and of gapless layers only graphene has been compared, whose work function it put 0.3 eV too low."}, "notes": ["The layer is polar, so its work functions are for its lower face and then its upper one, by the heights in its structure.", "The layer's values leave out spin–orbit coupling.", "The shortest contact between the crystal's layers is Se–Se.", "The layer was relaxed with about 14 Å of vacuum between its images, keeping its symmetry, and wasn't tested for distortions or unstable vibrations. Its cell is converged to about 0.3% by its stress, with any steps made between relaxations in fixed cells.", "The space group and the ground state are the bulk crystal's, as are the sizes of the errors in the later notes, though their warnings about the method hold for the layer too."], "values": {"exfoliation_energy_meV_per_Å2": 24.0, "exfoliation_energy_meV_per_atom": 78, "layer_band_gap_eV": 0.0, "layer_work_function_eV": [5.27, 5.28], "layer_step_in_vacuum_level_eV": 0.01, "layer_magnetic_order": "none", "layer_thickness_between_outermost_nuclei_Å": 3.27, "layer_strain_when_freed_percent": {"least": -2.0, "greatest": -0.4}, "layer_spacing_in_the_crystal_Å": 5.93, "shortest_contact_between_layers_Å": 3.51}, "structure": {"free_layer": {"layer_group_in_its_standard_setting": "pm11", "cell": {"a": 3.314, "b": 5.739, "gamma": 90.0}, "columns": ["element", "x", "y", "height_Å"], "atoms": [["Co", 0.5, 0.9938, 0.071], ["V", 0.0, 0.4083, -0.03], ["Se", 0.5, 0.2825, -1.637], ["Se", 0.0, 0.8017, -1.207], ["Se", 0.5, 0.642, 1.339], ["Se", 0.0, 0.1274, 1.637]], "relaxed_in": "r²SCAN+rVV10"}, "bulk_crystal": {"cell": {"a": 12.824, "b": 3.383, "c": 5.762, "beta": 112.27}, "sites": [["Co", "2a", 0, 0, 0], ["V", "2a", 0.4926, 0, 0.5835], ["Se", "2a", 0.1015, 0, 0.4436], ["Se", "2a", 0.3958, 0, 0.1014], ["Se", "2a", 0.6316, 0, 0.9804], ["Se", "2a", 0.8581, 0, 0.5891]], "relaxed_in": "r²SCAN+rVV10", "starting_structure": "a calculated one from the Alexandria database"}}, "ground_state": {"method": "r²SCAN+rVV10", "program": "dft", "energy_above_hull_meV_per_atom": 31, "magnetic_order": "none"}, "notes_on_the_results": {"notes": ["The layer's bands touch or nearly do, so in this method any gap is under 0.05 eV.", "The remaining notes are on the crystal's structure and ground state.", "The crystal's relaxation began in space group P1 with 6 atoms in the primitive cell, and ended within 0.03 Å of the higher symmetry of space group Cm."]}, "run_times": {"this_property": ["r²SCAN+rVV10 single point, 11 runs (6 atoms): from 16 s (160 k-points, cell with vacuum) to 57 s (1,760 k-points) on 16 vCPUs (AMD EPYC), summing to 7.8 min.", "r²SCAN+rVV10 single point (6 atoms, 170 k-points, cell with vacuum): 43 s on 4 vCPUs (AMD EPYC).", "r²SCAN+rVV10 relaxation in a fixed cell, 5 runs (6 atoms, 160 k-points, cell with vacuum): from 16 s (4 steps) to 23 s (5 steps) on 16 vCPUs (AMD EPYC), summing to 96 s.", "r²SCAN+rVV10 single point with band energies, 2 runs (6 atoms, 170 k-points, cell with vacuum): 15 s (bands at 34 k-points) and 24 s (bands at 199 k-points) on 16 vCPUs (AMD EPYC).", "Together these used 2.7 vCPU-hours."]}}